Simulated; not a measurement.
{"formula": "CaGeF6", "space_group": "R-3", "property": "Seebeck coefficient against doping and temperature", "of": {"carriers": "electrons"}, "method": {"name": "Boltzmann equation at a constant relaxation time, on r²SCAN's bands with spin–orbit coupling", "program": "The DFT code and BoltzTraP2 26.3.1", "known_error": "In our only tests with gaps over 1 eV in r²SCAN, on three oxides and TiCoSb, whose gaps reach 2.2 eV, it fell short of all 14 measured coefficients, typically by a third."}, "notes": ["BoltzTraP2 interpolated the bands from 91 k-points that symmetry leaves distinct, and misses further points near the edges by about 1 meV.", "Each mass is that of one parabolic band with as many electrons and the same conductivity or Seebeck coefficient.", "The values without an axis are for grains of all orientations side by side.", "While one sign of carrier conducts, the coefficient depends on how the relaxation time changes with energy, and not on its length. The second set of values has scattering in proportion to the density of states, which in doped crystals missed measurements by more, nearly always falling short, and sometimes had the wrong sign.", "The highest power factor is sought among the dopings of 10¹⁷ to 10²¹ per cm³ that give the coefficient the carriers' own sign, and leave the Fermi level within 0.5 eV of the gap.", "Doping only moves the Fermi level in the static crystal's bands, which is crude at 10²¹ per cm³. Phonon drag and polarons are left out, and whether the crystal can be so doped or so heated isn't calculated.", "The remaining notes are on the crystal's structure and ground state.", "The gap of a halide in r²SCAN is typically 25 to 35% too narrow, by our tests."], "values": {"net_doping_per_cm3": [1e+18, 1e+19, 1e+20, 1e+21], "seebeck_coefficient_microvolt_per_K": {"300 K": [-444, -250, -90, -21], "600 K": [-534, -338, -156, -42], "900 K": [-588, -390, -201, -62]}, "seebeck_coefficient_with_scattering_by_density_of_states_microvolt_per_K": {"300 K": [-394, -204, -61, -7], "600 K": [-484, -289, -114, -14], "900 K": [-536, -339, -153, -22]}, "seebeck_coefficient_by_axis_microvolt_per_K": {"a": {"300 K": [-444, -250, -90, -21], "600 K": [-534, -338, -156, -42], "900 K": [-588, -390, -201, -62]}, "c": {"300 K": [-444, -250, -90, -21], "600 K": [-534, -338, -155, -42], "900 K": [-588, -390, -201, -62]}}, "conductivity_over_relaxation_time_1e18_per_ohm_m_s": {"300 K": [0.041, 0.4, 3.9, 31], "600 K": [0.039, 0.39, 3.8, 31], "900 K": [0.038, 0.38, 3.7, 30]}, "conductivity_over_relaxation_time_by_axis_1e18_per_ohm_m_s": {"a": {"300 K": [0.04, 0.4, 3.9, 31], "600 K": [0.039, 0.38, 3.8, 30], "900 K": [0.037, 0.37, 3.6, 30]}, "c": {"300 K": [0.042, 0.42, 4.0, 32], "600 K": [0.04, 0.4, 3.9, 32], "900 K": [0.039, 0.39, 3.8, 31]}}, "fermi_level_above_the_conduction_band_bottom_eV": {"300 K": [-0.07, 0.0, 0.11, 0.47], "600 K": [-0.19, -0.07, 0.09, 0.46], "900 K": [-0.34, -0.16, 0.05, 0.45]}, "conductivity_mass_in_electron_masses": {"300 K": [0.69, 0.7, 0.72, 0.9], "600 K": [0.72, 0.72, 0.74, 0.91], "900 K": [0.75, 0.75, 0.77, 0.94]}, "seebeck_mass_in_electron_masses": {"300 K": [0.68, 0.68, 0.69, 0.71], "600 K": [0.69, 0.69, 0.69, 0.71], "900 K": [0.69, 0.69, 0.7, 0.71]}, "highest_power_factor_over_relaxation_time_1e10_W_per_m_K2_s": {"300 K": 3.4, "600 K": 9.3, "900 K": 16}, "doping_at_that_power_factor_per_cm3": {"300 K": 5e+19, "600 K": 1e+20, "900 K": 2e+20}, "seebeck_coefficient_at_that_power_factor_microvolt_per_K": {"300 K": -130, "600 K": -135, "900 K": -141}, "gap_of_these_bands_eV": 7.48}, "structure": {"cell": {"a": 5.293, "c": 14.172}, "sites": [["Ca", "3a", 0, 0, 0], ["Ge", "3b", 0, 0, 0.5], ["F", "18f", 0.0433, 0.4044, 0.2402]], "relaxed_in": "r²SCAN", "starting_structure": "a calculated one, made by putting other elements into a structure from the Materials Project or the Crystallography Open Database and relaxing it with the learned potential PET-OMat"}, "ground_state": {"method": "r²SCAN", "program": "dft", "energy_above_hull_meV_per_atom": 0, "magnetic_order": "none"}, "notes_on_the_results": {"notes": ["The bands have a gap of 7.48 eV, against a gap of 7.48 eV without spin–orbit coupling.", "Within 0.3 eV of their bottom, the conduction bands have minima at Γ (one valley)."]}, "run_times": {"this_property": ["r²SCAN+SOC single point with band energies, 2 runs (8 atoms, 98 k-points): 7 s (bands at 60 k-points) and 15 s (bands at 68 k-points) on 16 vCPUs (Intel Xeon).", "r²SCAN+SOC single point with band energies (8 atoms, 98 k-points, bands at 3 k-points): 16 s on 4 vCPUs (Intel Xeon).", "BoltzTraP2, band interpolation and Boltzmann transport (8 atoms, 12 bands, 91 irreducible k-points): 10 s on 4 vCPUs (AMD EPYC).", "BoltzTraP2, band interpolation and search for valleys (8 atoms, 12 bands, 91 irreducible k-points): 3 s on 4 vCPUs (AMD EPYC).", "Together these used 7.8 vCPU-minutes."]}}